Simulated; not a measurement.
{"formula": "MgZrPd4Zn2", "space_group": "P4/mmm", "property": "electric field gradients and quadrupole couplings", "method": {"name": "r²SCAN", "program": "our DFT code", "known_error": "In our tests on 74 crystals, 83 quadrupole couplings of various elements lay typically 10% from the measured ones, and within 25% four times in five, though small ones can be far off."}, "notes": ["The gradients are for atoms at rest. Vzz is the tensor's principal value of largest size. A coupling is the size of eQVzz/h, for the isotope's tabulated quadrupole moment Q (Stone, IAEA, INDC(NDS)-0833, 2021). A site's number counts its element's sites in the structure's order.", "The gradient at Pd is what is left of large parts that cancel. In our repeats of gradients over 0.3 × 10²¹ V/m² that passed our other checks, our DFT code's and VASP's sizes differed by over a quarter at 3 of 36 sites of Pd and 12 of 55 of Pt."], "caution": "Some of these results are doubtful; see the notes after them.", "structure": {"cell": {"a": 4.57, "c": 5.95}, "sites": [["Mg", "1a", 0, 0, 0], ["Zr", "1d", 0.5, 0.5, 0.5], ["Pd", "4i", 0, 0.5, 0.2426], ["Zn", "1b", 0, 0, 0.5], ["Zn", "1c", 0.5, 0.5, 0]], "relaxed_in": "r²SCAN", "starting_structure": "a calculated one from the Open Quantum Materials Database"}, "values": {"sites": {"Mg": {"Vzz_1e21_V_per_m2": 0.22, "asymmetry": 0.0, "isotope": "25Mg", "quadrupole_coupling_size_MHz": 1.08, "highest_NQR_line_MHz": 0.324}, "Zr": {"Vzz_1e21_V_per_m2": 3.43, "asymmetry": 0.0, "isotope": "91Zr", "quadrupole_coupling_size_MHz": 14.6, "highest_NQR_line_MHz": 4.38}, "Pd": {"Vzz_1e21_V_per_m2": 5.2, "asymmetry": 0.18, "isotope": "105Pd", "quadrupole_coupling_size_MHz": 82.9, "highest_NQR_line_MHz": 24.7}, "Zn1": {"Vzz_1e21_V_per_m2": 1.8, "asymmetry": 0.0, "Vzz_axis": "along c (towards a neighbouring Mg)", "isotope": "67Zn", "quadrupole_coupling_size_MHz": 5.31, "highest_NQR_line_MHz": 1.59}, "Zn2": {"Vzz_1e21_V_per_m2": 2.44, "asymmetry": 0.0, "Vzz_axis": "along c (towards a neighbouring Zr)", "isotope": "67Zn", "quadrupole_coupling_size_MHz": 7.2, "highest_NQR_line_MHz": 2.16}}}, "ground_state": {"method": "r²SCAN", "program": "our DFT code", "energy_above_hull_meV_per_atom": 25, "magnetic_order": "none"}, "notes_on_the_results": {"notes": ["At Mg, Zr and Pd, a coarser mesh of k-points may change the gradient by up to a quarter, or by 0.04 × 10²¹ V/m² where it is small."]}, "run_times": {"this_property": ["Our DFT code, r²SCAN single point with electric field gradients (8 atoms, 3,150 k-points): 14 s on 16 vCPUs (AMD EPYC).", "Our DFT code, r²SCAN single point with electric field gradients (8 atoms, 1,536 k-points): 35 s on 4 vCPUs (AMD EPYC).", "Together these used 6.1 vCPU-minutes."]}}